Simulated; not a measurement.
{"formula": "LaYIr2P2O2", "space_group": "P4mm", "property": "band gap", "method": {"name": "HSE06, without phonons or spin–orbit coupling, but for the values that name the coupling", "program": "dft", "known_error": "In our tests HSE06 closed several narrow gaps, of up to 0.3 eV, and an optical one of 0.75 eV. A zero can also be false where the real crystal has a lower symmetry."}, "notes": ["The calculation keeps the crystal's symmetry, so it could miss a gap that needs orbitals or charges to order, or atoms to pair."], "structure": {"cell": {"a": 3.967, "c": 8.372}, "sites": [["La", "1a", 0, 0, 0], ["Y", "1b", 0.5, 0.5, 0.2793], ["Ir", "2c", 0.5, 0, 0.6326], ["P", "1a", 0, 0, 0.4801], ["P", "1b", 0.5, 0.5, 0.7868], ["O", "2c", 0.5, 0, 0.1528]], "relaxed_in": "r²SCAN", "starting_structure": "a calculated one from the Open Quantum Materials Database"}, "values": {"band_gap_eV": 0.0, "band_gap_with_spin_orbit_eV": 0.0}, "ground_state": {"method": "r²SCAN", "program": "dft", "energy_above_hull_meV_per_atom": 30, "band_gap_eV": 0.0, "band_gap_with_spin_orbit_eV": 0.0, "magnetic_order": "none"}, "notes_on_the_results": {"notes": ["When HSE06 is made self-consistent with spin–orbit coupling, there is still no gap."]}, "run_times": {"this_property": ["HSE06 single point with band energies (8 atoms, 128 k-points, bands at 5 k-points): 24 s on 16 vCPUs (AMD EPYC).", "HSE06 single point (8 atoms, 128 k-points): 16 s on 16 vCPUs (AMD EPYC).", "r²SCAN+SOC single point with band energies (8 atoms, 196 k-points, with a search for the band edges over many further k-points): 19 s on 16 vCPUs (AMD EPYC).", "HSE06+SOC single point with band energies (8 atoms, 128 k-points, bands at 1 k-point): 2.1 min on 16 vCPUs (AMD EPYC).", "Together these used 50 vCPU-minutes."]}}